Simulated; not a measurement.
{"formula": "Li4Sc3AlSe8", "space_group": "R-3m", "property": "relaxed structure and formation energy", "method": {"name": "r²SCAN", "program": "dft", "known_error": "On compounds other than oxides and halides in our tests, it missed measured formation enthalpies by 0.06 eV per atom and volumes by 1.6% on average. Its competing phases and elements may have used any of our builds. Put on one zero, their energies agreed within 0.13 meV per atom in nine of ten, but about one magnetic run in fifty ended in another state."}, "notes": ["A learned potential took the relaxation's first steps, and DFT finished it. No distortion of lower symmetry was looked for, except any that an order of spins or orbitals brings, so the crystal may be unstable against one.", "The hull is built from a list of measured and predicted phases of these elements, in the same method. Most of those were relaxed by a learned potential and then loosely by DFT, which in a few left the potential's cell as it was.", "In our tests the cohesive energies of 22 transition metals missed by 0.4 eV per atom on average, and a compound carries its elements' errors in proportion.", "A label such as Li1 counts that element's sites, in the structure's order.", "Our list of phases has no other structure of this formula, so none was compared.", "The gap in r²SCAN is typically 20 to 30% too narrow, by our tests."], "caution": "Some of these results are doubtful; see the notes after them.", "values": {"formation_energy_eV_per_atom": -1.649, "energy_above_hull_meV_per_atom": 41, "cohesive_energy_eV_per_atom": 4.29, "band_gap_eV": 1.23, "density_g_per_cm3": 4.22, "volume_Å3_per_atom": 20.21, "magnetic_order": "none", "dimensions_of_bonding": 3, "is_polar": false, "nearest_neighbours_Å": {"Al–Se": 2.61, "Sc–Se": 2.69, "Li–Se": 2.75}, "neighbours": {"Li1": "6 Se at 2.84 Å [LiSe₆ octahedron]", "Li2": "6 Se (4 at 2.75 and 2 at 2.76 Å) [LiSe₆ octahedron, angles 84 to 96°]", "Sc": "6 Se (2 at 2.69 and 4 at 2.71 Å) [ScSe₆ octahedron, angles 86 to 94°]", "Al": "6 Se at 2.61 Å [AlSe₆ octahedron]", "Se1": "3 Sc at 2.69 Å and 3 Li at 2.76 Å", "Se2": "1 Al at 2.61 Å, 2 Sc at 2.71 Å and 3 Li (2 at 2.75 and 1 at 2.84 Å)"}, "shortest_distances_of_other_pairs_Å": {"Li–Li": 3.82, "Sc–Sc": 3.82, "Sc–Al": 3.82, "Li–Sc": 3.88, "Li–Al": 3.88}, "lowest_mixture_of_other_formulas": [{"formula": "LiScSe2", "space_group": "R-3m", "share_of_atoms": 0.75, "formation_energy_eV_per_atom": -1.831, "structure_is_by_analogy": true}, {"formula": "LiAlSe2", "space_group": "Pna2_1", "share_of_atoms": 0.25, "formation_energy_eV_per_atom": -1.265, "structure_is_from": "the Materials Project"}], "energy_above_that_mixture_meV_per_atom": 41}, "structure": {"cell": {"a": 7.648, "c": 19.156}, "sites": [["Li", "3a", 0, 0, 0], ["Li", "9e", 0.5, 0, 0], ["Sc", "9d", 0.5, 0, 0.5], ["Al", "3b", 0, 0, 0.5], ["Se", "6c", 0, 0, 0.2472], ["Se", "18h", 0.1607, 0.8393, 0.5786]], "relaxed_in": "r²SCAN", "before_relaxation": {"source": "a calculated one from the Alexandria database", "space_group": "R-3m", "cell": {"a": 7.669, "c": 19.213}, "sites": [["Li", "3a", 0, 0, 0], ["Li", "9e", 0.5, 0, 0], ["Sc", "9d", 0.5, 0, 0.5], ["Al", "3b", 0, 0, 0.5], ["Se", "6c", 0, 0, 0.2476], ["Se", "18h", 0.1608, 0.8392, 0.5791]]}}, "notes_on_the_results": {"notes": ["Through its 6 Se, Li1 shares edges with 6 Li and 6 Sc, and corners with 6 Al. Through its 6 Se, Li2 shares edges with 6 Li, 4 Sc and 2 Al, and corners with 6 Sc. Through its 6 Se, Sc shares edges with 6 Li, 4 Sc and 2 Al, and corners with 6 Li. Through its 6 Se, Al shares edges with 6 Li and 6 Sc, and corners with 6 Li.", "The formation energy is relative to bcc Li, hcp Sc (ferromagnetic in r²SCAN, unlike the real metal; the moments lower that metal by about 40 meV per Sc atom), fcc Al and trigonal Se.", "No moments survive from a start with parallel spins.", "Whether the band gap is direct is left open, since the calculated cell is nearly 4 copies of a smaller one, whose bands it folds together."]}, "run_times": {"relaxation_and_ground_state": ["The learned potential PET-MAD, first guess at the structure, which DFT may not use (16 atoms): 8 s on 4 vCPUs (AMD EPYC).", "r²SCAN single point, 2 runs (16 atoms): 19 s (3×3×3 k-mesh, spin-polarised) and 26 s (5×5×5 k-mesh) on 4 vCPUs (Intel Xeon).", "r²SCAN relaxation (16 atoms, 3×3×3 k-mesh, 4 steps): 12 s on 4 vCPUs (Intel Xeon).", "r²SCAN single point with band energies, 2 runs (16 atoms, 3×3×3 k-mesh): 14 s (bands at 3 k-points) and 22 s (bands at 39 k-points) on 4 vCPUs (Intel Xeon).", "Together these used 6.7 vCPU-minutes."]}}